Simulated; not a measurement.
{"formula": "NaBH4", "space_group": "P4_2/nmc", "property": "point defect", "of": {"defect": "Ca on Na's site"}, "method": {"name": "DD-RSH-CAM supercell at one k-point, with the atoms held where r²SCAN left them after a search in PBEsol, and corrected for its size", "program": "VASP 6.6.1, with our DFT code for the band gap and the permittivities, and pydefect 0.10.1 for the correction", "known_error": "Seventeen donors' levels were 0.19 eV from measured ones on average, but the six deeper than 0.1 eV were 0.4 off and the worst 1.7."}, "notes": ["Charges from +1 to −1 were calculated, in a supercell of 96 atoms whose images lie 10.4 Å apart. There, at one mean-value k-point, away from Γ, VASP relaxed eleven defect structures with PBEsol, and then, with r²SCAN, the best at each charge that the defect held. A relaxation stops, often at its first step in the second functional, once it is predicted to gain under 4 meV more in the first or 8 meV in the second, and that gain is counted. One that runs out of steps may have up to 50 meV left. The size correction (after Kumagai and Oba) uses a static permittivity of 4.9 to 7.6 by axis.", "Only the nearest neighbours are listed, so longer bonds may be left out.", "The remaining notes are on the crystal's structure and ground state.", "The gap in r²SCAN is typically 20 to 30% too narrow, by our tests."], "caution": "The crystal's structure or ground state is in some doubt; see the notes after the results.", "values": {"host_band_gap_eV": 9.95, "stable_charges": [1, 0, -1], "transition_levels": [{"charges": "+1/0", "above_valence_band_eV": 8.39, "below_conduction_band_eV": 1.55}, {"charges": "0/-1", "above_valence_band_eV": 9.11, "below_conduction_band_eV": 0.83}]}, "structure": {"origin_choice": 2, "cell": {"a": 4.294, "c": 5.803}, "sites": [["Na", "2a", 0.75, 0.25, 0.75], ["B", "2b", 0.75, 0.25, 0.25], ["H", "8g", 0.25, 0.5175, 0.6295]], "relaxed_in": "r²SCAN", "starting_structure": "a calculated one from the Materials Project"}, "ground_state": {"method": "r²SCAN", "program": "our DFT code", "energy_above_hull_meV_per_atom": 0, "magnetic_order": "none"}, "notes_on_the_results": {"notes": ["VASP then ran DD-RSH-CAM on three of the defect's structures and on the perfect cell, with the atoms held. Those are the states that were stable in r²SCAN or might become so, and the hybrid hasn't tested any other charge. The valence-band top is the perfect cell's highest level, moved by r²SCAN's step from its k-point to the true top, and the gap of 9.9 eV is DD-RSH-CAM's by our DFT code. DD-RSH-CAM's share of exact exchange falls from 100% at short range to 40% at long range, which is the inverse of the crystal's electronic permittivity, and is half way between at 0.4 Å.", "As the Fermi level rises through the gap, the defect's charge goes from +1 to 0, then −1. (+1/0) lies 8.39 eV above the valence-band top and 1.55 eV below the conduction-band bottom. (0/−1) lies 9.11 eV above the valence-band top and 0.83 eV below the conduction-band bottom.", "Counting from the valence-band top, the study from r²SCAN's energies, in HSE06's gap of 7.6 eV, has (+1/0) at 6.44 eV; (0/−1) at 7.18 eV. That puts (+1/0) 1.18 eV and (0/−1) 0.44 eV below HSE06's conduction-band bottom.", "At a charge of +1, it has 12 H at 2.35 to 2.45 Å and 2 B at 2.83 Å, where Na had 12 H at 2.42 to 2.53 Å and 2 B at 2.90 Å. At a charge of 0, with one unpaired electron and 56% of the atoms' spin on one Ca, it has 12 H at 2.39 to 2.48 Å and 2 B at 2.86 Å, where Na had 12 H at 2.42 to 2.53 Å and 2 B at 2.90 Å. At a charge of −1, it has 12 H at 2.38 to 2.48 Å and 2 B at 2.86 Å, where Na had 12 H at 2.42 to 2.53 Å and 2 B at 2.90 Å.", "The remaining notes are on the crystal's structure and ground state.", "The crystal's relaxation began in space group P-42_1c with 12 atoms in the primitive cell, and ended within 0.03 Å of the higher symmetry of space group P4_2/nmc."]}, "run_times": {"this_property": ["Our DFT code, r²SCAN DFPT permittivity and Born charges with their ground state (12 atoms, 96 k-points, further k-points of its own for the field's response): 11 s on 4 vCPUs (Intel Xeon).", "Our DFT code, RPA@r²SCAN dielectric matrix at one q-point with its ground state (12 atoms, 4 k-points, 960 empty bands, 150 eV screening cutoff): 5 s on 16 vCPUs (AMD EPYC).", "Our DFT code, DD-RSH-CAM single point (12 atoms, 54 k-points): 11 s on 16 vCPUs (AMD EPYC).", "Our DFT code, DD-RSH-CAM's screened stand-in single point with band energies (12 atoms, 54 k-points, bands at 4 k-points): 10 s on 16 vCPUs (AMD EPYC).", "Our DFT code, r²SCAN single point, 2 runs (12 atoms): 4 s (96 k-points) and 6 s (360 k-points) on 4 vCPUs (Intel Xeon).", "Our DFT code, HSE06 single point with band energies (12 atoms, 54 k-points, bands at 4 k-points): 17 s on 16 vCPUs (AMD EPYC).", "Our DFT code, r²SCAN single point with band energies (12 atoms, 245 k-points, bands at 4 k-points): 5 s on 4 vCPUs (Intel Xeon).", "Our DFT code, r²SCAN DFPT Γ-point phonons, permittivity and Born charges with their ground state (12 atoms, 96 k-points, further k-points of its own for the field's response): 15 s on 16 vCPUs (AMD EPYC).", "pydefect, finite-size charge corrections, 14 runs: 2 to 3 s each on 4 vCPUs (AMD EPYC), summing to 39 s.", "Its runs, timed or not, include those on the perfect crystal, and the semilocal search for the defect's structures."]}}